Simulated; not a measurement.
{"material": "amorphous Mg₀.₆Ga₀.₄O₁.₂ on monolayer WSe₂", "family": "amorphous insulators on monolayer channels", "design": {"channel": "WSe2", "host": "Mg", "guest": "Ga", "share": 0.4, "nitrogen": 0}, "what": "one periodic stack of amorphous Mg₀.₆Ga₀.₄O₁.₂ and monolayer WSe₂, with two interfaces", "formula": "Ga28Mg42W12H8O88Se24", "method": "A stack is periodic, with one perfect trigonal prismatic sheet of 12 formula units between the two faces of a film of the insulator. The film was melted and quenched alone by the learned potential PET-MAD, with every mass set to 25 u, and four hydrogens on each face, which extra anions balance (two H₂O in an oxide). Restraints kept it within 21 Å, the anions apart, and each hydrogen on an anion near its face. That potential, with D3's dispersion, laid the sheet on the film and set the stack's height. Then r²SCAN+rVV10 relaxed its atoms for up to about eight steps at Γ, and r²SCAN at one other k-point lined up the sheet and the film's middle by the potentials at their atoms. The insulator's edges are medians over 6 cells of the glass alone, which PET-MAD quenched and r²SCAN relaxed. They are from PBE0 with 1/ε∞ of exact exchange, in one snapshot of PET-MAD's zero-point and 300 K vibrations. The sheet is cut from the 2H crystal, as r²SCAN+rVV10 relaxes that. Its edges are the free sheet's in HSE06, each moved as spin–orbit coupling moves r²SCAN's. The code is our DFT code, but for the crystal, the spin–orbit shifts and the glass's ε∞, which are VASP's.", "check_against_measurements": {"summary": "This method failed its check, against 20 barriers for holes by photoemission on MoS₂ and WS₂ of one or more layers. A change of insulator was 1.31 eV off (root mean square), where 0.5 was allowed and predicting no change gives 1.28. The values were 1.0 eV off, and the worst, one each of TiO₂ and ZnO, 2.5 eV. Three changes of channel on silica were 0.95 eV off, against 0.57. Six conduction edges by internal photoemission were from 0.4 eV too low to 1.4 eV too high. These figures are from before hydrogen was tethered to the anions in the melt. The channel's gap, which the barrier for electrons subtracts, is unchecked, as are the density, the permittivity and the bonds.", "properties": {}}, "caveats": ["The barriers rest on the dipoles of the film's faces, which the potential and the assumed amount of hydrogen set, and the standard errors leave that out. The potential feels no long-range field, and nothing keeps a film unpolarised. So a stack's barriers are for the film's middle, between faces whose own can differ by 2 eV. An insulator that is grown on a sheet may meet it quite differently, and its screening of the sheet's gap isn't included.", "A stack has a gap if r²SCAN gives it over 0.3 eV at its one k-point. The others are averaged in, and the mean is unsound if they are the majority.", "By our own rule, a cell is partly crystallised if its cations' strongest Bragg peak is over half a perfect crystal's. Glassy ones have 0.15 to 0.4 of it, and some lie between.", "The hybrid's gaps of these glasses can miss those of real films by about 2 eV either way. Silica's is 9.9 eV against a measured 8.9 (Afanas'ev and Stesmans, 2000).", "The quick quench leaves defects in some films, such as molecules of water, or silicon with under four anions."], "this_stack": {"electron_barrier_ev": 1.883, "hole_barrier_ev": 1.67, "r2scan_gap_at_one_k_point_ev": 1.805}, "mean_of_all_stacks": {"electron_barrier_ev": 1.12, "hole_barrier_ev": 2.432, "percent_with_a_gap": 100.0}, "partly_crystallised": false, "strongest_bragg_peak_of_the_cations": 0.334, "closest_pair_across_without_hydrogen": {"atoms": "Se–O", "angstrom": 3.14}, "hydrogens_on_no_anion": 0, "oxygens_with_two_or_more_hydrogens": 0, "quench_ps": 15.0, "structure_from_learned_potential": {"lattice_angstrom": [[11.424, 0.0, 0.0], [-5.712, 9.894, 0.0], [0.0, 0.0, 26.566]], "sites_fractional": [["W", 0.1557, 0.6398, 0.0641], ["Se", 0.8238, 0.308, 0.0001], ["Se", 0.825, 0.309, 0.1255], ["W", 0.3254, 0.9756, 0.0641], ["Se", 0.9917, 0.6417, 0.0005], ["Se", 0.9894, 0.6407, 0.1261], ["W", 0.1584, 0.1424, 0.0629], ["Se", 0.8246, 0.8082, 0.0005], ["Se", 0.8251, 0.8086, 0.1261], ["W", 0.3251, 0.4762, 0.0633], ["Se", 0.9913, 0.1411, 0.0004], ["Se", 0.9913, 0.1425, 0.1251], ["W", 0.4931, 0.8082, 0.0645], ["Se", 0.1584, 0.4757, 0.0005], ["Se", 0.1567, 0.4736, 0.1258], ["W", 0.4918, 0.3092, 0.0632], ["Se", 0.1591, 0.9747, 0.0009], ["Se", 0.1577, 0.9748, 0.1252], ["W", 0.6581, 0.6419, 0.0634], ["Se", 0.3253, 0.3098, 0.0007], ["Se", 0.3246, 0.3089, 0.1256], ["W", 0.8244, 0.9745, 0.0633], ["Se", 0.4921, 0.6427, 0.0008], ["Se", 0.4916, 0.6409, 0.1266], ["W", 0.6578, 0.1416, 0.0633], ["Se", 0.3247, 0.8064, 0.0035], ["Se", 0.3242, 0.8078, 0.1266], ["W", 0.8244, 0.4754, 0.0629], ["Se", 0.4902, 0.1408, 0.0014], ["Se", 0.4922, 0.1431, 0.1261], ["W", 0.9905, 0.8072, 0.0633], ["Se", 0.658, 0.4755, 0.0004], ["Se", 0.6584, 0.4752, 0.1259], ["W", 0.9914, 0.3088, 0.0626], ["Se", 0.6572, 0.9742, 0.001], ["Se", 0.6595, 0.9764, 0.1264], ["O", 0.3916, 0.93, 0.897], ["O", 0.0258, 0.7688, 0.4328], ["O", 0.1892, 0.0178, 0.3108], ["O", 0.3188, 0.3314, 0.3487], ["Mg", 0.8814, 0.455, 0.484], ["O", 0.7739, 0.2949, 0.3541], ["Ga", 0.5063, 0.4132, 0.3499], ["O", 0.7412, 0.9589, 0.6417], ["O", 0.0326, 0.4761, 0.3837], ["O", 0.3002, 0.2682, 0.6093], ["Mg", 0.0088, 0.0406, 0.5178], ["Ga", 0.8947, 0.48, 0.3464], ["O", 0.5998, 0.8564, 0.8447], ["O", 0.9512, 0.2687, 0.8772], ["O", 0.2037, 0.1541, 0.5056], ["Ga", 0.4377, 0.8593, 0.8405], ["O", 0.0859, 0.5831, 0.4822], ["O", 0.2861, 0.1397, 0.715], ["Ga", 0.7239, 0.7883, 0.6358], ["O", 0.709, 0.0806, 0.5307], ["O", 0.3742, 0.6185, 0.7133], ["Mg", 0.1934, 0.9366, 0.7244], ["O", 0.5613, 0.4984, 0.8712], ["O", 0.8652, 0.9955, 0.4696], ["O", 0.5927, 0.9777, 0.7388], ["O", 0.3077, 0.1601, 0.8864], ["O", 0.8073, 0.4936, 0.4194], ["Ga", 0.2682, 0.5084, 0.6631], ["O", 0.0608, 0.0495, 0.3855], ["O", 0.339, 0.7133, 0.7995], ["Mg", 0.6255, 0.1933, 0.5264], ["Ga", 0.4339, 0.1093, 0.8649], ["Ga", 0.6321, 0.3923, 0.8541], ["Mg", 0.7601, 0.7155, 0.3208], ["O", 0.8274, 0.7636, 0.8491], ["O", 0.0552, 0.7958, 0.6735], ["Mg", 0.4176, 0.7261, 0.4538], ["Ga", 0.6983, 0.9788, 0.793], ["Mg", 0.1189, 0.44, 0.2941], ["O", 0.4167, 0.5649, 0.4324], ["Mg", 0.7297, 0.0876, 0.4575], ["Mg", 0.932, 0.269, 0.3835], ["Ga", 0.8871, 0.9663, 0.4038], ["Ga", 0.8558, 0.0688, 0.3028], ["O", 0.8032, 0.431, 0.8373], ["Mg", 0.6924, 0.1248, 0.6863], ["O", 0.1493, 0.1045, 0.2315], ["O", 0.441, 0.4556, 0.5343], ["Mg", 0.1168, 0.6618, 0.4133], ["O", 0.8039, 0.3461, 0.548], ["Mg", 0.9372, 0.7281, 0.8028], ["O", 0.7784, 0.7474, 0.7047], ["Mg", 0.3959, 0.3051, 0.7542], ["Ga", 0.0188, 0.3639, 0.6985], ["Mg", 0.226, 0.3302, 0.554], ["Mg", 0.9328, 0.2139, 0.8062], ["O", 0.1175, 0.5327, 0.6718], ["Ga", 0.842, 0.4196, 0.7686], ["Mg", 0.9033, 0.2405, 0.5359], ["O", 0.6003, 0.1695, 0.4497], ["O", 0.4664, 0.9247, 0.5971], ["O", 0.2989, 0.0664, 0.4086], ["O", 0.2775, 0.4929, 0.2482], ["O", 0.9764, 0.3713, 0.7643], ["O", 0.2984, 0.9259, 0.5025], ["O", 0.8862, 0.6391, 0.325], ["O", 0.386, 0.7091, 0.5255], ["O", 0.6695, 0.7871, 0.5567], ["Mg", 0.4314, 0.6078, 0.2933], ["O", 0.8863, 0.5923, 0.7525], ["Mg", 0.3796, 0.3448, 0.8561], ["O", 0.275, 0.5632, 0.3397], ["Ga", 0.582, 0.6088, 0.7111], ["Mg", 0.7766, 0.2628, 0.8766], ["Mg", 0.0752, 0.7483, 0.5108], ["O", 0.5976, 0.2389, 0.8942], ["Mg", 0.2177, 0.1777, 0.4303], ["O", 0.0135, 0.233, 0.311], ["O", 0.4663, 0.2024, 0.5419], ["Ga", 0.8389, 0.6719, 0.427], ["O", 0.561, 0.6539, 0.7764], ["Ga", 0.9199, 0.0979, 0.6348], ["Mg", 0.1827, 0.5614, 0.5473], ["O", 0.8837, 0.2206, 0.6656], ["O", 0.7303, 0.1461, 0.8182], ["Mg", 0.4135, 0.995, 0.4316], ["O", 0.3132, 0.8744, 0.6889], ["Mg", 0.1561, 0.7111, 0.6509], ["Mg", 0.2536, 0.9992, 0.2429], ["O", 0.7946, 0.783, 0.3894], ["O", 0.4472, 0.1029, 0.2595], ["Mg", 0.5291, 0.5095, 0.4692], ["O", 0.4229, 0.0005, 0.8102], ["Mg", 0.1528, 0.1724, 0.3233], ["Mg", 0.6943, 0.8324, 0.4833], ["O", 0.7111, 0.0754, 0.2734], ["Ga", 0.399, 0.0111, 0.6389], ["Mg", 0.0494, 0.8959, 0.614], ["O", 0.2518, 0.9996, 0.6023], ["Ga", 0.8234, 0.7291, 0.5425], ["Mg", 0.474, 0.6228, 0.5727], ["O", 0.7239, 0.6719, 0.4803], ["O", 0.0848, 0.8175, 0.2378], ["O", 0.5465, 0.2789, 0.3375], ["Mg", 0.1306, 0.9172, 0.3793], ["Ga", 0.2092, 0.1932, 0.6675], ["O", 0.4908, 0.7942, 0.3154], ["O", 0.2886, 0.5158, 0.5971], ["O", 0.3169, 0.7834, 0.4142], ["Ga", 0.8019, 0.4767, 0.5876], ["Ga", 0.2892, 0.0688, 0.5354], ["Mg", 0.0796, 0.4111, 0.4587], ["O", 0.3139, 0.3986, 0.7992], ["Mg", 0.3764, 0.0981, 0.3405], ["O", 0.542, 0.3991, 0.4178], ["Mg", 0.6391, 0.942, 0.5785], ["O", 0.1435, 0.3132, 0.4187], ["Ga", 0.8833, 0.6606, 0.6879], ["O", 0.1729, 0.7654, 0.3369], ["O", 0.1686, 0.3289, 0.6889], ["Ga", 0.3314, 0.7596, 0.3456], ["O", 0.5529, 0.6526, 0.6454], ["O", 0.8523, 0.9089, 0.289], ["O", 0.8005, 0.0529, 0.3721], ["Mg", 0.414, 0.8105, 0.7289], ["Ga", 0.3717, 0.5729, 0.7812], ["O", 0.8458, 0.5034, 0.6547], ["Mg", 0.9338, 0.9365, 0.7338], ["O", 0.9802, 0.1363, 0.5718], ["O", 0.8772, 0.5991, 0.534], ["O", 0.0989, 0.3758, 0.527], ["O", 0.4842, 0.2651, 0.8124], ["O", 0.8854, 0.2776, 0.4576], ["Ga", 0.3386, 0.831, 0.5501], ["Ga", 0.0449, 0.6879, 0.2847], ["O", 0.8479, 0.7469, 0.6121], ["O", 0.5923, 0.889, 0.441], ["O", 0.7042, 0.2866, 0.7319], ["Mg", 0.6344, 0.3549, 0.6751], ["O", 0.9953, 0.5083, 0.2823], ["Ga", 0.288, 0.4538, 0.388], ["Mg", 0.6193, 0.1629, 0.3101], ["O", 0.628, 0.4305, 0.6066], ["O", 0.0286, 0.0374, 0.6651], ["Ga", 0.6432, 0.3092, 0.4043], ["O", 0.0508, 0.8928, 0.7714], ["O", 0.5387, 0.4336, 0.7118], ["O", 0.8728, 0.0334, 0.7765], ["O", 0.5547, 0.1578, 0.6558], ["O", 0.0057, 0.8753, 0.5374], ["O", 0.1677, 0.7157, 0.5765], ["Mg", 0.0176, 0.9324, 0.2633], ["O", 0.4914, 0.0166, 0.3572], ["Mg", 0.5965, 0.9263, 0.3681], ["Mg", 0.6334, 0.6877, 0.844], ["O", 0.5734, 0.5689, 0.3137], ["Mg", 0.58, 0.1424, 0.7758], ["Ga", 0.4677, 0.3423, 0.5766], ["H", 0.477, 0.1894, 0.2437], ["H", 0.2762, 0.4613, 0.2147], ["H", 0.6428, 0.9855, 0.2632], ["H", 0.1326, 0.139, 0.201], ["H", 0.0285, 0.3252, 0.8971], ["H", 0.8761, 0.8609, 0.8505], ["H", 0.3962, 0.9067, 0.9316], ["H", 0.2487, 0.109, 0.9136]]}, "structure_after_r2scan": {"lattice_angstrom": [[11.424, 0.0, 0.0], [-5.712, 9.894, 0.0], [0.0, 0.0, 26.566]], "sites_fractional": [["W", 0.1141, 0.6177, 0.0649], ["Se", 0.7826, 0.2846, 0.0014], ["Se", 0.7822, 0.2852, 0.1272], ["W", 0.2817, 0.9509, 0.0644], ["Se", 0.9488, 0.6178, 0.0011], ["Se", 0.9475, 0.6182, 0.1275], ["W", 0.1152, 0.1186, 0.0637], ["Se", 0.782, 0.7849, 0.0009], ["Se", 0.7823, 0.7845, 0.127], ["W", 0.2821, 0.4532, 0.0641], ["Se", 0.9486, 0.1182, 0.001], ["Se", 0.9489, 0.1179, 0.1272], ["W", 0.4482, 0.7849, 0.0645], ["Se", 0.1148, 0.452, 0.0015], ["Se", 0.1147, 0.451, 0.1275], ["W", 0.4496, 0.286, 0.0639], ["Se", 0.1159, 0.9516, 0.001], ["Se", 0.1142, 0.9513, 0.1262], ["W", 0.6157, 0.6181, 0.0638], ["Se", 0.2826, 0.2869, 0.0013], ["Se", 0.2827, 0.2863, 0.1263], ["W", 0.7827, 0.9515, 0.0642], ["Se", 0.449, 0.6192, 0.0011], ["Se", 0.4499, 0.6191, 0.127], ["W", 0.6153, 0.1185, 0.0644], ["Se", 0.2799, 0.7829, 0.002], ["Se", 0.2816, 0.7845, 0.1278], ["W", 0.7821, 0.4518, 0.064], ["Se", 0.4482, 0.1184, 0.0019], ["Se", 0.4484, 0.1189, 0.127], ["W", 0.9483, 0.7841, 0.0638], ["Se", 0.6159, 0.4517, 0.0007], ["Se", 0.6158, 0.452, 0.127], ["W", 0.9488, 0.2844, 0.0643], ["Se", 0.6157, 0.9517, 0.0018], ["Se", 0.6157, 0.9517, 0.1272], ["O", 0.4172, 0.9402, 0.9024], ["O", 0.0333, 0.7726, 0.4327], ["O", 0.2011, 0.0186, 0.3113], ["O", 0.3291, 0.3348, 0.347], ["Mg", 0.8901, 0.4587, 0.4834], ["O", 0.7855, 0.3002, 0.3529], ["Ga", 0.5169, 0.4194, 0.3485], ["O", 0.7483, 0.9642, 0.6429], ["O", 0.0435, 0.4818, 0.3823], ["O", 0.3095, 0.2749, 0.6095], ["Mg", 0.0172, 0.0446, 0.5177], ["Ga", 0.9067, 0.4844, 0.344], ["O", 0.6101, 0.8612, 0.8466], ["O", 0.9582, 0.2773, 0.8786], ["O", 0.212, 0.1584, 0.5056], ["Ga", 0.4486, 0.8653, 0.8425], ["O", 0.0947, 0.5871, 0.4821], ["O", 0.2957, 0.1465, 0.7151], ["Ga", 0.7303, 0.7932, 0.6354], ["O", 0.7153, 0.0821, 0.5289], ["O", 0.3768, 0.6263, 0.7144], ["Mg", 0.2009, 0.9434, 0.724], ["O", 0.5671, 0.5033, 0.8731], ["O", 0.8751, 0.9995, 0.4686], ["O", 0.5987, 0.9824, 0.7408], ["O", 0.3153, 0.1638, 0.8876], ["O", 0.819, 0.5, 0.4186], ["Ga", 0.2772, 0.5152, 0.6632], ["O", 0.0682, 0.0525, 0.3835], ["O", 0.3488, 0.7183, 0.8025], ["Mg", 0.634, 0.1976, 0.5256], ["Ga", 0.4443, 0.1157, 0.8665], ["Ga", 0.6394, 0.3985, 0.8554], ["Mg", 0.77, 0.7182, 0.3189], ["O", 0.8357, 0.769, 0.8497], ["O", 0.0637, 0.8014, 0.6733], ["Mg", 0.4248, 0.729, 0.4531], ["Ga", 0.7059, 0.983, 0.7944], ["Mg", 0.128, 0.4404, 0.2908], ["O", 0.4206, 0.5664, 0.4311], ["Mg", 0.7373, 0.094, 0.4554], ["Mg", 0.9437, 0.2739, 0.3825], ["Ga", 0.8946, 0.968, 0.4027], ["Ga", 0.8649, 0.0711, 0.3017], ["O", 0.8091, 0.4355, 0.8379], ["Mg", 0.7008, 0.1284, 0.6876], ["O", 0.162, 0.1119, 0.2348], ["O", 0.4518, 0.4613, 0.5341], ["Mg", 0.1234, 0.6652, 0.4131], ["O", 0.8126, 0.3494, 0.5477], ["Mg", 0.9451, 0.7365, 0.802], ["O", 0.7888, 0.7541, 0.7053], ["Mg", 0.4058, 0.3108, 0.7546], ["Ga", 0.0277, 0.3708, 0.6989], ["Mg", 0.237, 0.3367, 0.5538], ["Mg", 0.9386, 0.2206, 0.807], ["O", 0.1245, 0.5376, 0.6705], ["Ga", 0.8491, 0.4261, 0.7689], ["Mg", 0.9113, 0.2429, 0.5347], ["O", 0.6104, 0.1779, 0.4491], ["O", 0.4736, 0.9293, 0.5972], ["O", 0.3073, 0.0707, 0.4091], ["O", 0.2882, 0.496, 0.2451], ["O", 0.9838, 0.3779, 0.7648], ["O", 0.3078, 0.9304, 0.502], ["O", 0.8952, 0.6408, 0.3212], ["O", 0.3955, 0.7134, 0.525], ["O", 0.6777, 0.7933, 0.5585], ["Mg", 0.4404, 0.6114, 0.2912], ["O", 0.8938, 0.5985, 0.7525], ["Mg", 0.3861, 0.3486, 0.8564], ["O", 0.2828, 0.563, 0.337], ["Ga", 0.5966, 0.6149, 0.7121], ["Mg", 0.7829, 0.2692, 0.8769], ["Mg", 0.084, 0.7524, 0.5108], ["O", 0.6051, 0.2461, 0.8974], ["Mg", 0.2228, 0.1795, 0.43], ["O", 0.0233, 0.2355, 0.3087], ["O", 0.475, 0.2063, 0.5421], ["Ga", 0.8458, 0.6758, 0.4274], ["O", 0.5695, 0.6592, 0.7767], ["Ga", 0.9275, 0.1032, 0.6353], ["Mg", 0.1898, 0.5649, 0.5476], ["O", 0.8922, 0.2255, 0.6668], ["O", 0.7347, 0.149, 0.8202], ["Mg", 0.4239, 0.0002, 0.4312], ["O", 0.3218, 0.8816, 0.6895], ["Mg", 0.166, 0.7176, 0.6506], ["Mg", 0.2679, 0.0029, 0.2452], ["O", 0.8053, 0.7852, 0.3873], ["O", 0.4619, 0.1089, 0.2584], ["Mg", 0.5367, 0.5156, 0.4682], ["O", 0.4275, 0.0032, 0.8127], ["Mg", 0.1634, 0.1751, 0.3212], ["Mg", 0.7025, 0.8428, 0.4854], ["O", 0.7206, 0.0782, 0.272], ["Ga", 0.4071, 0.0166, 0.6387], ["Mg", 0.0575, 0.9017, 0.614], ["O", 0.2597, 0.0052, 0.6022], ["Ga", 0.832, 0.7332, 0.5427], ["Mg", 0.4825, 0.6274, 0.5731], ["O", 0.7324, 0.6805, 0.4803], ["O", 0.0986, 0.8227, 0.2355], ["O", 0.5575, 0.2853, 0.3365], ["Mg", 0.1391, 0.9207, 0.3796], ["Ga", 0.2177, 0.2001, 0.6677], ["O", 0.4962, 0.7978, 0.3134], ["O", 0.2974, 0.5215, 0.5972], ["O", 0.3242, 0.7853, 0.4127], ["Ga", 0.8104, 0.4798, 0.5876], ["Ga", 0.2978, 0.0727, 0.535], ["Mg", 0.0902, 0.4156, 0.4583], ["O", 0.3223, 0.4039, 0.7995], ["Mg", 0.3882, 0.1048, 0.3419], ["O", 0.5559, 0.4104, 0.4162], ["Mg", 0.6476, 0.9495, 0.5794], ["O", 0.1492, 0.315, 0.4168], ["Ga", 0.8917, 0.6658, 0.6872], ["O", 0.1803, 0.7666, 0.335], ["O", 0.1782, 0.3361, 0.6896], ["Ga", 0.335, 0.7552, 0.3444], ["O", 0.5602, 0.6558, 0.647], ["O", 0.8621, 0.9115, 0.287], ["O", 0.8087, 0.0547, 0.3706], ["Mg", 0.4199, 0.8161, 0.7303], ["Ga", 0.3801, 0.5784, 0.781], ["O", 0.8541, 0.5073, 0.655], ["Mg", 0.9427, 0.9447, 0.734], ["O", 0.983, 0.1363, 0.5716], ["O", 0.8846, 0.6027, 0.5338], ["O", 0.1078, 0.3789, 0.5268], ["O", 0.4931, 0.2696, 0.814], ["O", 0.8952, 0.2824, 0.4567], ["Ga", 0.348, 0.8353, 0.5495], ["Ga", 0.0552, 0.6903, 0.2823], ["O", 0.8555, 0.7516, 0.6125], ["O", 0.6, 0.8929, 0.4401], ["O", 0.7114, 0.2902, 0.7332], ["Mg", 0.6446, 0.3591, 0.6754], ["O", 0.0064, 0.5109, 0.2791], ["Ga", 0.2946, 0.4543, 0.386], ["Mg", 0.6303, 0.1678, 0.3095], ["O", 0.6368, 0.4338, 0.6068], ["O", 0.0374, 0.044, 0.6654], ["Ga", 0.6554, 0.3173, 0.4032], ["O", 0.0603, 0.902, 0.7715], ["O", 0.5522, 0.4394, 0.7135], ["O", 0.8807, 0.04, 0.7775], ["O", 0.5638, 0.1618, 0.6565], ["O", 0.0142, 0.8793, 0.5374], ["O", 0.1769, 0.721, 0.5762], ["Mg", 0.0297, 0.9347, 0.2638], ["O", 0.5044, 0.0252, 0.3576], ["Mg", 0.6027, 0.9282, 0.3669], ["Mg", 0.6413, 0.6925, 0.8444], ["O", 0.5829, 0.5735, 0.3111], ["Mg", 0.5852, 0.1448, 0.7763], ["Ga", 0.4764, 0.3464, 0.5767], ["H", 0.4915, 0.196, 0.2431], ["H", 0.2906, 0.465, 0.2118], ["H", 0.6503, 0.9878, 0.2628], ["H", 0.1506, 0.1586, 0.2068], ["H", 0.0385, 0.3466, 0.8944], ["H", 0.8826, 0.8665, 0.8505], ["H", 0.4791, 0.9544, 0.9297], ["H", 0.2397, 0.1026, 0.9079]]}, "definitions": "The barrier for holes is the channel's valence edge less the insulator's, and that for electrons is the insulator's conduction edge less the channel's. By our own rule, the glass's valence edge passes over one filled level for every 20 anions, which in oxides usually puts it 0.2 to 0.7 eV under the highest, and with nitrogen can put it further. Its conduction edge passes over up to as many empty levels that are spread over fewer than ten atoms.", "run_times": ["r²SCAN and HSE06 on the channel in our DFT code, 2 runs (3 to 12 atoms): 24 to 45 s each on 16 vCPUs (AMD EPYC, Intel Xeon).", "melt, quench and vibrations of the glass with PET-MAD, 6 runs (132 atoms): 2,598 to 3,046 s each on 4 vCPUs (AMD EPYC).", "r²SCAN relaxation of the glass in our DFT code, 6 runs (132 atoms): 172 to 951 s each on 16 vCPUs (AMD EPYC, Intel Xeon).", "levels of the glass in our DFT code, once with HSE06 and twice with dielectric-dependent PBE0, 6 runs (132 atoms): 370 to 1,791 s each on 16 vCPUs (AMD EPYC, Intel Xeon).", "melt and quench of the film with PET-MAD, 16 runs (166 atoms): 1,949 to 3,165 s each on 4 vCPUs (AMD EPYC).", "relaxation of the sheet on the film with PET-MAD and D3, 16 runs (202 atoms): 520 to 749 s each on 4 vCPUs (AMD EPYC).", "r²SCAN+rVV10 relaxation of the stack in our DFT code, 16 runs (202 atoms): 81 to 193 s each on 16 vCPUs (AMD EPYC, Intel Xeon)."]}